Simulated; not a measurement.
{"formula": "Cs2RbCoCl6", "space_group": "Fm-3m", "property": "relaxed structure and formation energy", "method": {"name": "r²SCAN+U+rVV10 (U = 2.3 eV on Co)", "program": "dft", "known_error": "On oxides and halides with a U in our tests, it missed measured formation enthalpies by 0.03 eV per atom and volumes by 2% on average. Its competing phases and elements may have used any of our builds. Put on one zero, their energies agreed within 0.13 meV per atom in nine of ten, but about one magnetic run in fifty ended in another state."}, "notes": ["A learned potential took the relaxation's first steps, and DFT finished it. No distortion of lower symmetry was looked for, except any that an order of spins or orbitals brings, so the crystal may be unstable against one.", "The hull is built from a list of measured and predicted phases of these elements, in the same method. Most of those were relaxed by a learned potential and then loosely by DFT, which in a few left the potential's cell as it was.", "The energies of the metals with a U, and of O₂, F₂ and Cl₂, each have a shift that is fitted to measured formation enthalpies.", "The formation energy is relative to bcc Cs, bcc Rb, Co's fitted energy and Cl₂'s fitted energy.", "Our list of phases has no other structure of this formula, so none was compared.", "In a compound of low-spin Fe, Co or Ni without moments, the gap in r²SCAN+U+rVV10 can be too wide as well as too narrow."], "values": {"formation_energy_eV_per_atom": -1.677, "energy_above_hull_meV_per_atom": 67, "band_gap_eV": 2.4, "gap_is_direct": false, "least_direct_gap_eV": 2.42, "density_g_per_cm3": 3.49, "volume_Å3_per_atom": 29.64, "magnetic_order": "none", "dimensions_of_bonding": 3, "is_polar": false, "nearest_neighbours_Å": {"Co–Cl": 2.26, "Rb–Cl": 3.03, "Cs–Cl": 3.76}, "neighbours": {"Cs": "12 Cl at 3.76 Å [distorted CsCl₁₂ cuboctahedron]", "Rb": "6 Cl at 3.03 Å [RbCl₆ octahedron]", "Co": "6 Cl at 2.26 Å [CoCl₆ octahedron]", "Cl": "1 Co at 2.26 Å, 1 Rb at 3.03 Å and 4 Cs at 3.76 Å"}, "lowest_mixture_of_other_formulas": [{"formula": "CsRb2CoCl5", "space_group": "I4/mcm", "share_of_atoms": 0.45, "formation_energy_eV_per_atom": -1.905, "structure_is_from": "Alexandria"}, {"formula": "Cs2CoCl4", "space_group": "Pnma", "share_of_atoms": 0.35, "formation_energy_eV_per_atom": -1.82, "structure_is_from": "the Materials Project"}, {"formula": "CsCl3", "space_group": "Pnma", "share_of_atoms": 0.2, "formation_energy_eV_per_atom": -1.248, "structure_is_by_analogy": true}], "energy_above_that_mixture_meV_per_atom": 67}, "structure": {"cell": {"a": 10.584}, "sites": [["Cs", "8c", 0.25, 0.25, 0.25], ["Rb", "4a", 0, 0, 0], ["Co", "4b", 0.5, 0.5, 0.5], ["Cl", "24e", 0.2864, 0, 0]], "relaxed_in": "r²SCAN+U+rVV10 (U = 2.3 eV on Co)", "before_relaxation": {"source": "a calculated one from the Open Quantum Materials Database", "space_group": "Fm-3m", "cell": {"a": 10.675}, "sites": [["Cs", "8c", 0.25, 0.25, 0.25], ["Rb", "4a", 0, 0, 0], ["Co", "4b", 0.5, 0.5, 0.5], ["Cl", "24e", 0.2877, 0, 0]]}}, "notes_on_the_results": {"notes": ["This is the lowest state found from four collinear starts. With the two compared states relaxed and with the full k-points, this state lies 46 meV per Co below parallel spins. Of the final runs with clear moments, the lowest is antiferromagnetic, with moments of up to 3.0 μB, and lies 38 meV per Co above the ground state.", "Occupations of the d shells' natural orbitals, out of 1 for each spin, with U = 2.3 eV on Co: Co, 0.99 × 3, 0.37 × 2 in both spins.", "A run that starts from free atoms' orbitals, with high parallel spins, ends instead in a metal with moments of 2.9 μB. That lies 138 meV per atom above the lowest state that a search of the orbitals finds, with both on a starting guess that a learned potential had relaxed and DFT hadn't.", "The band gap is indirect, from Γ to X. The least direct gap lies at X."]}, "run_times": {"relaxation_and_ground_state": ["The learned potential PET-OMat, first guess at the structure, which DFT may not use (10 atoms): 8 s on 4 vCPUs (AMD EPYC).", "r²SCAN+U+rVV10 single point, 2 runs (10 atoms, 3×3×3 k-mesh, spin-polarised): 30 to 67 s each on 4 vCPUs (Intel Xeon).", "r²SCAN+U+rVV10 search for the lowest filling of the orbitals, 2 runs (10 atoms, 2×2×2 k-mesh, spin-polarised, light settings): 5.4 to 12 min each on 4 vCPUs (Intel Xeon).", "r²SCAN+U+rVV10 single point, 9 runs (10 atoms): from 9 s (3×3×3 k-mesh, light settings) to 35 s (4×4×4 k-mesh, spin-polarised, light settings) on 4 vCPUs (Intel Xeon), summing to 2.7 min.", "r²SCAN+U+rVV10 single point, 3 runs (20 atoms, spin-polarised): from 12 s (32 k-points, light settings) to 39 s (64 k-points) on 16 vCPUs (Intel Xeon), summing to 65 s.", "r²SCAN+U+rVV10 relaxation, 2 runs (10 atoms, 3×3×3 k-mesh, 5 steps): 19 s and 49 s (spin-polarised) on 4 vCPUs (Intel Xeon).", "r²SCAN+U+rVV10 relaxation, 3 runs (spin-polarised): from 13 s (10 atoms, 3×3×3 k-mesh, 5 steps) to 37 s (20 atoms, 16 k-points, 8 steps) on 16 vCPUs (Intel Xeon), summing to 67 s.", "r²SCAN+U+rVV10 single point with band energies, 2 runs (10 atoms, 5×5×5 k-mesh): 14 s (bands at 5 k-points) and 22 s (bands at 21 k-points) on 4 vCPUs (Intel Xeon).", "Together these used 2.2 vCPU-hours."]}}